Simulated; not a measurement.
{"formula": "CaSc3Rh4", "space_group": "R-3m", "property": "optical response and colour of a metal", "method": {"name": "r²SCAN", "program": "dft", "known_error": "In our tests on 21 metals, its reflectance near 633 nm missed the measured one by 4 percentage points in the median, but by 19 to 28 in copper, TiN and AuAl₂, and in an earlier test by 38 in VN."}, "notes": ["The spectrum is that of independent particles, without local fields or spin–orbit coupling. The free electrons' damping isn't calculated, but taken as 0.1 eV. The transitions between bands are smeared by 0.1 eV, and their lifetimes, which would smooth peaks and dips, are left out.", "A reflectance is a flat surface's at normal incidence, and the colour is that of its mirror reflection in daylight. They and ε are means over polarisations. The film is free-standing and has that mean ε, and the sunlight is AM1.5G. The sphere is far smaller than the wavelength, and a value for a range is a mean over photon energy. The dip is the lowest clear local minimum from 390 to 750 nm, and its place is only rough.", "The lowest plasmon is taken as the first energy at which ε₁ rises through zero with an ε₂ under 2, or under 5 if that zero is sharp. The strongest peak of energy loss can lie far higher. Over 8 eV ε₁ often grazes zero, so the plasmon can be many eV wide, and another zero could have counted. Its energy hasn't been tested against measurement."], "values": {"unscreened_plasma_energy_of_free_electrons_eV": 5.24, "polarisation_of_plasmon_and_onset": "none, as they are those of the mean ε", "lowest_plasmon_eV": 10.91, "interband_onset_eV": null, "reflectance_percent": {"450 nm": 30, "550 nm": 50, "633 nm": 60, "650 nm": 61}, "permittivity_at_633_nm": {"ε1": -7.0, "ε2": 11}, "dip_in_reflectance": {"wavelength_nm": 420, "reflectance_percent": 27}, "interband_ε2": {"0.5 eV": 43, "0.75 eV": 40, "1 eV": 39, "1.25 eV": 26, "1.5 eV": 15, "2 eV": 11, "3 eV": 6.2, "5 eV": 11}, "plasmonic_quality_−ε1/ε2_at_633_nm": 0.61, "colour_CIELAB": {"L*": 76, "a*": 4, "b*": 24, "C*": 24}, "sunlight_absorbed_by_an_opaque_piece_percent": 39, "daylight_through_a_10_nm_film_percent": 45, "width_of_hyperbolic_range_eV": 0.0, "absorption_of_a_small_sphere_in_water_um2_per_um3": {"400 to 700 nm": 25, "700 to 1350 nm": 5.3}, "mean_interband_ε2_from_800_to_2500_nm": 32}, "structure": {"cell": {"a": 4.587, "c": 22.587}, "sites": [["Ca", "3a", 0, 0, 0], ["Sc", "3b", 0, 0, 0.5], ["Sc", "6c", 0, 0, 0.249], ["Rh", "6c", 0, 0, 0.1288], ["Rh", "6c", 0, 0, 0.3798]], "relaxed_in": "r²SCAN", "starting_structure": "a calculated one from the Alexandria database"}, "ground_state": {"method": "r²SCAN", "program": "dft", "energy_above_hull_meV_per_atom": 34, "magnetic_order": "none"}, "notes_on_the_results": {"notes": ["The free electrons' plasma energy is 5.24 eV (5.2 across c and 5.3 along c). The mean ε₁ first rises through zero at 2.54 eV, but with an ε₂ of 6.6 that is too damped to count as a plasmon. The lowest zero that is sharp, or has little loss, is the plasmon at 10.91 eV.", "Up to 8 eV, the mean ε₂ of the transitions between bands has a local peak of 20 at 4.4 eV. It is already over 1 at 0.3 eV, the lowest energy that is looked at, so no onset is given. A clear window, in which it stays under 1 just above the plasmon, is looked for only where the plasmon lies under 5 eV.", "Between 0.5 and 5 eV, a small sphere of it in water absorbs with its most prominent peak at 2.40 eV, where its cross-section for each volume is 35 μm² per μm³ and ε is −1.6 + 6.8i. By 5 eV that cross-section has risen further, to 49. The sphere's plasmon needs ε₁ near −3.5 and a small ε₂."]}, "run_times": {"this_property": ["r²SCAN single point with independent-particle optics (8 atoms, 500 k-points, 139 bands, k·p interpolation between the k-points): 91 s on 4 vCPUs (AMD EPYC)."]}}